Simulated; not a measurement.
{"formula": "LaMg2Cu2", "space_group": "I4/mmm", "property": "plasma frequency and Fermi velocity", "method": {"name": "r²SCAN", "program": "The DFT code and BoltzTraP2 26.3.1", "known_error": "In our tests on 28 metals, its plasma frequencies missed the measured ones by 13% in the median and were mostly too high, most of all in the magnets Fe and FeSn, at 1.7 and 2.6 times the measured."}, "notes": ["BoltzTraP2 interpolated the bands from 180 irreducible k-points. The sums over the Fermi surface are at 300 K, without spin–orbit coupling. The plasma frequency is Drude's, unscreened. All electrons are taken to have one mean free path λ, which isn't calculated. Correlations that make electrons heavier are left out."], "structure": {"cell": {"a": 4.147, "c": 12.248}, "sites": [["La", "2a", 0, 0, 0], ["Mg", "4d", 0, 0.5, 0.25], ["Cu", "4e", 0, 0, 0.3987]], "relaxed_in": "r²SCAN", "starting_structure": "a calculated one from the Alexandria database"}, "values": {"plasma_frequency_eV": 5.31, "rms_fermi_velocity_1e5_m_per_s": 5.93, "resistivity_times_mean_free_path_1e-16_ohm_m2": 10.8, "lowest_plasma_frequency_eV": 5.26, "highest_plasma_frequency_eV": 5.42, "resistivity_times_mean_free_path_along_best_axis_1e-16_ohm_m2": 10.7, "resistivity_times_mean_free_path_along_worst_axis_1e-16_ohm_m2": 10.8}, "ground_state": {"method": "r²SCAN", "program": "dft", "energy_above_hull_meV_per_atom": 35, "magnetic_order": "none"}, "notes_on_the_results": {"notes": ["The plasma frequency is 5.26 eV in the ab plane and 5.42 along c, with a root mean square of 5.31. On their own k-mesh, these sums have 0.65 states per eV and atom at the Fermi level.", "The resistivity times λ is 10.8 × 10⁻¹⁶ Ω m² in the ab plane and 10.7 along c, with a harmonic mean of 10.8.", "The remaining notes are on the crystal's structure and ground state.", "Another structure of this formula, one from Alexandria in space group C2/m, lies 23 meV per atom below the crystal."]}, "run_times": {"this_property": ["r²SCAN single point with band energies, 3 runs (5 atoms, 400 k-points): from 9 s (bands at 87 k-points) to 14 s (bands at 320 k-points) on 4 vCPUs (AMD EPYC), summing to 35 s.", "BoltzTraP2, band interpolation and Boltzmann transport, 2 runs (5 atoms, 5 bands): 7 s (180 irreducible k-points) and 9 s (87 irreducible k-points) on 4 vCPUs (Intel Xeon).", "Together these used 3.4 vCPU-minutes."]}}